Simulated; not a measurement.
{"formula": "La4Al3O10", "space_group": "I4/mmm", "property": "Raman spectrum", "method": {"name": "harmonic modes at Γ, from force constants by perturbation theory in r²SCAN", "program": "The DFT code, with our own scripts for the modes and their symmetries", "known_error": "In our tests on 8 metals, half of 23 measured Raman lines were met within 2.1%, but three were 13 to 15% off."}, "notes": ["Only a few kinds of bond are examined in naming a mode's motion, so it may also stretch others.", "The lines' areas aren't calculated.", "The k-points can move a metal's low modes far: in our tests a denser mesh raised one by half in one metal, and made a large imaginary one real in another.", "Wavevectors q are in the reciprocal axes of the conventional cell."], "caution": "Some of these results are doubtful; see the notes after them.", "structure": {"cell": {"a": 3.779, "c": 27.734}, "sites": [["La", "4e", 0, 0, 0.2962], ["La", "4e", 0, 0, 0.4318], ["Al", "2a", 0, 0, 0], ["Al", "4e", 0, 0, 0.1372], ["O", "4c", 0, 0.5, 0], ["O", "4e", 0, 0, 0.0685], ["O", "4e", 0, 0, 0.2081], ["O", "8g", 0, 0.5, 0.1368]], "relaxed_in": "r²SCAN", "starting_structure": "a calculated one from the Alexandria database"}, "values": {"lines_allowed_by_symmetry": 14, "strongest_line_cm-1": null, "strongest_line_percent_of_area": null, "strongest_line_efficiency_1e-9_per_cm_per_sr": null, "total_efficiency_1e-9_per_cm_per_sr": null, "lines": [{"frequency_cm-1": 81, "symmetry": "Eg", "kinetic_energy_and_motion": "La 86%"}, {"frequency_cm-1": 106, "symmetry": "Eg", "kinetic_energy_and_motion": "La 96%"}, {"frequency_cm-1": 144, "symmetry": "A1g", "kinetic_energy_and_motion": "La 86%"}, {"frequency_cm-1": 196, "symmetry": "Eg", "kinetic_energy_and_motion": "O 63%, Al 20%, La 17%"}, {"frequency_cm-1": 202, "symmetry": "A1g", "kinetic_energy_and_motion": "La 97%"}, {"frequency_cm-1": 277, "symmetry": "A1g", "kinetic_energy_and_motion": "Al 45%, O 40%"}, {"frequency_cm-1": 305, "symmetry": "Eg", "kinetic_energy_and_motion": "O 99%"}, {"frequency_cm-1": 334, "symmetry": "B1g", "kinetic_energy_and_motion": "O 100%"}, {"frequency_cm-1": 337, "symmetry": "Eg", "kinetic_energy_and_motion": "O 100%"}, {"frequency_cm-1": 427, "symmetry": "Eg", "kinetic_energy_and_motion": "Al 63%, O 37%"}, {"frequency_cm-1": 461, "symmetry": "A1g", "kinetic_energy_and_motion": "O 83%, Al 16%; stretches Al–O"}, {"frequency_cm-1": 557, "symmetry": "A1g", "kinetic_energy_and_motion": "O 72%, Al 28%"}, {"frequency_cm-1": 661, "symmetry": "Eg", "kinetic_energy_and_motion": "O 90%; stretches Al–O"}, {"frequency_cm-1": 669, "symmetry": "A1g", "kinetic_energy_and_motion": "O 93%; stretches Al–O"}], "optical_modes_by_where_symmetry_allows_them": {"Raman": "6A1g + B1g + 7Eg", "infrared": "7A2u + 9Eu", "neither Raman nor infrared": "2B2u"}}, "ground_state": {"method": "r²SCAN", "program": "dft", "energy_above_hull_meV_per_atom": 45, "magnetic_order": "none"}, "notes_on_the_results": {"notes": ["In r²SCAN the crystal has no gap, so any laser would be in resonance.", "Its harmonic spectrum, by frozen waves, has a mode of 150i cm⁻¹ at q = (1/2, 1/2, 0), so the crystal may distort at 0 K, and all of this is for the undistorted structure."]}, "run_times": {"this_property": ["r²SCAN DFPT Γ-point phonons with their ground state (17 atoms, 484 k-points): 58 min on 16 vCPUs (Intel Xeon)."]}}